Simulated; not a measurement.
{"formula": "C6H12N2O8S3Zn", "space_group": "P2_1", "property": "relaxed structure and formation energy", "method": {"name": "r²SCAN+rVV10", "program": "dft", "known_error": "On molecular and organic crystals with hydrogen in our tests, none with a Hubbard U, it put 14 formation energies 0.1 eV per atom below their measured enthalpies, and made volumes 5% too small, on average. Its competing phases and elements may have used any of our builds. Put on one zero, their energies agreed within 0.13 meV per atom in nine of ten, but about one magnetic run in fifty ended in another state."}, "notes": ["The hull is built from a list of measured and predicted phases of these elements, in the same method. Most of those were relaxed by a learned potential and then loosely by DFT, which in a few left the potential's cell as it was.", "The formation energy leaves out zero-point energy, which matters with so much hydrogen.", "An organic compound can lie far above the hull and still keep, since its bonds change only over high barriers.", "The groups are judged by their atoms' distances, and leave out bonds to metals.", "A label such as N1 counts that element's sites, in the structure's order.", "The formation energy is relative to N₂ molecules, H₂ molecules, hcp Zn, graphite, O₂ molecules and orthorhombic S₈.", "Our list of phases has no other structure of this formula, so none was compared.", "The gap in r²SCAN+rVV10 is typically 20 to 30% too narrow, by our tests."], "structure": {"cell": {"a": 5.028, "b": 9.169, "c": 13.575, "beta": 94.44}, "sites": [["N", "2a", 0.0638, 0, 0.2946], ["N", "2a", 0.1181, 0.5672, 0.6506], ["H", "2a", 0.0386, 0.5691, 0.9484], ["H", "2a", 0.0597, 0.077, 0.1652], ["H", "2a", 0.1814, 0.1164, 0.8785], ["H", "2a", 0.2243, 0.0412, 0.7783], ["H", "2a", 0.329, 0.3914, 0.0159], ["H", "2a", 0.3019, 0.6879, 0.735], ["H", "2a", 0.3025, 0.509, 0.0939], ["H", "2a", 0.3699, 0.3095, 0.4272], ["H", "2a", 0.3293, 0.3323, 0.8354], ["H", "2a", 0.455, 0.9773, 0.1864], ["H", "2a", 0.4454, 0.9311, 0.6404], ["H", "2a", 0.4463, 0.2781, 0.2193], ["Zn", "2a", 0.1135, 0.8318, 0.8833], ["C", "2a", 0.1583, 0.8793, 0.3354], ["C", "2a", 0.132, 0.4348, 0.3188], ["C", "2a", 0.1603, 0.4958, 0.5699], ["C", "2a", 0.2733, 0.8105, 0.0923], ["C", "2a", 0.3688, 0.4193, 0.3956], ["C", "2a", 0.4653, 0.8588, 0.1784], ["O", "2a", 0.0495, 0.7624, 0.1066], ["O", "2a", 0.061, 0.0139, 0.666], ["O", "2a", 0.0595, 0.1293, 0.1019], ["O", "2a", 0.1572, 0.3585, 0.2417], ["O", "2a", 0.1934, 0.4527, 0.0455], ["O", "2a", 0.2869, 0.0399, 0.8497], ["O", "2a", 0.3631, 0.8281, 0.0076], ["O", "2a", 0.3833, 0.7332, 0.7958], ["S", "2a", 0.0243, 0.8373, 0.4463], ["S", "2a", 0.4058, 0.7706, 0.293], ["S", "2a", 0.3981, 0.5528, 0.4927]], "relaxed_in": "r²SCAN+rVV10", "before_relaxation": {"source": "a measured one from the Crystallography Open Database", "space_group": "P2_1", "cell": {"a": 5.155, "b": 9.504, "c": 13.627, "beta": 94.82}, "sites": [["N", "2a", 0.0486, 0, 0.2868], ["N", "2a", 0.1311, 0.5661, 0.6573], ["H", "2a", 0.0049, 0.618, 0.9466], ["H", "2a", 0.0598, 0.1043, 0.1553], ["H", "2a", 0.1894, 0.1264, 0.8658], ["H", "2a", 0.2034, 0.0554, 0.7772], ["H", "2a", 0.3032, 0.414, 0.0241], ["H", "2a", 0.3081, 0.7048, 0.7479], ["H", "2a", 0.3137, 0.5192, 0.0926], ["H", "2a", 0.3749, 0.3336, 0.4335], ["H", "2a", 0.3887, 0.34, 0.8442], ["H", "2a", 0.4337, 0.9651, 0.1833], ["H", "2a", 0.4641, 0.9324, 0.6301], ["H", "2a", 0.4815, 0.2913, 0.2183], ["Zn", "2a", 0.0955, 0.8562, 0.875], ["C", "2a", 0.1357, 0.8841, 0.3273], ["C", "2a", 0.1447, 0.4404, 0.3284], ["C", "2a", 0.1709, 0.4965, 0.5783], ["C", "2a", 0.2476, 0.8299, 0.0848], ["C", "2a", 0.379, 0.4266, 0.4042], ["C", "2a", 0.4372, 0.8643, 0.172], ["O", "2a", 0.0336, 0.7774, 0.0958], ["O", "2a", 0.0419, 0.0158, 0.6542], ["O", "2a", 0.0626, 0.1576, 0.1054], ["O", "2a", 0.1686, 0.3704, 0.2506], ["O", "2a", 0.2103, 0.4711, 0.054], ["O", "2a", 0.2564, 0.0568, 0.838], ["O", "2a", 0.3282, 0.8615, 0.0019], ["O", "2a", 0.369, 0.7605, 0.7929], ["S", "2a", 0.006, 0.8422, 0.4369], ["S", "2a", 0.3741, 0.7759, 0.2841], ["S", "2a", 0.4022, 0.5542, 0.5019]]}}, "values": {"formation_energy_eV_per_atom": -0.656, "energy_above_hull_meV_per_atom": 173, "cohesive_energy_eV_per_atom": 4.33, "band_gap_eV": 3.28, "gap_is_direct": true, "least_direct_gap_eV": 3.28, "density_g_per_cm3": 2.14, "volume_Å3_per_atom": 9.75, "magnetic_order": "none", "covalent_groups_of_non_metals_per_formula_unit": {"C6H4N2O4S3": 1, "H2O": 4}, "dimensions_of_bonding": 1, "is_polar": true, "nearest_neighbours_Å": {"H–O": 0.97, "H–C": 1.09, "C–O": 1.24, "N–C": 1.31, "C–S": 1.73, "Zn–O": 2.02}, "neighbours": {"N1 and N2": "1 C at 1.31 Å and 1 N at 1.37 Å (C–N–N 113°)", "H1 and H3": "1 O at 0.98 Å, facing 1 O at 1.79 to 1.82 Å (O–H···O 163 to 175°)", "H2 and H6": "1 O at 0.98 Å, facing 1 N at 1.80 to 1.89 Å (O–H···N 163 to 173°)", "H4, H5 and H12": "1 O at 0.99 Å, facing 1 O at 1.68 to 1.71 Å (O–H···O 158 to 178°)", "H7": "1 O at 0.97 Å, facing 1 O at 2.16 Å (O–H···O 141°)", "H8, H9, H10 and H11": "1 C at 1.09 Å", "Zn": "6 O at 2.02 to 2.19 Å [ZnO₆ octahedron, angles 82 to 98°]", "C1 and C3": "1 N at 1.31 Å and 2 S at 1.73 to 1.74 Å", "C2 and C4": "2 O at 1.24 to 1.28 Å (125 to 126° apart) and 1 C at 1.52 to 1.53 Å", "C5 and C6": "2 H at 1.09 Å (107° apart), 1 C at 1.52 to 1.53 Å and 1 S at 1.80 Å (C–C–S 113 to 117°)", "O1 and O2": "1 C at 1.24 Å", "O3, O5, O6 and O8": "2 H at 0.97 to 0.99 Å (102 to 108° apart) and 1 Zn at 2.07 to 2.19 Å", "O4 and O7": "1 C at 1.27 to 1.28 Å and 1 Zn at 2.02 to 2.11 Å (C–O–Zn 121 to 129°)", "S1, S2 and S3": "2 C at 1.73 to 1.80 Å (87 to 103° apart)"}, "lowest_mixture_of_other_formulas": [{"formula": "NH4HCO3", "space_group": "Pccn", "share_of_atoms": 0.625, "formation_energy_eV_per_atom": -0.965, "structure_is_from": "the Materials Project"}, {"formula": "C", "share_of_atoms": 0.109}, {"formula": "H2O", "space_group": "R-3", "share_of_atoms": 0.094, "formation_energy_eV_per_atom": -1.067, "structure_is_from": "the Materials Project"}, {"formula": "ZnS", "space_group": "F-43m", "share_of_atoms": 0.062, "formation_energy_eV_per_atom": -0.973, "structure_is_from": "the Materials Project"}, {"formula": "S", "share_of_atoms": 0.062}, {"formula": "CO2", "space_group": "Pa-3", "share_of_atoms": 0.047, "formation_energy_eV_per_atom": -1.384, "structure_is_from": "the Materials Project"}], "energy_above_that_mixture_meV_per_atom": 173}, "measured": ["Measured at 291 K: a = 5.155 Å, b = 9.504 Å, c = 13.627 Å and β = 94.82° (Yu et al., Acta Crystallographica E, 2008; COD 2218479). The relaxed volume is 6.2% smaller. In the measured cell, the relaxed fractional coordinates put every atom but H within 0.29 Å of its measured place, and every H within 0.40 Å. A measured place of H is often rough, above all where it was found with X-rays, which hardly see H and put it too near the atom that it is bonded to.", "Measured: volume 10.40 Å³/atom (291 K, diffraction)."], "notes_on_the_results": {"notes": ["DFT reaches this structure both by itself and after a learned potential has taken the relaxation's first steps. No distortion of lower symmetry was looked for, except any that an order of spins or orbitals brings, so the crystal may be unstable against one.", "Its volume ends 6% smaller than in the measured structure from which it began. The calculation leaves out thermal and zero-point expansion.", "The strongest bonds, judged by their lengths, form chains, and the shortest contact between those is H–O at 1.68 Å. Between atoms other than H it is O–O at 2.65 Å.", "No moments survive from a start with parallel spins.", "The band gap is direct, at a point near k = (0.22, 0.01, 0). The conduction bands are as low at a point near k = (0.25, 0, −0.23), to within 0.01 eV. Here k is in the reciprocal axes of the conventional cell."]}, "run_times": {"relaxation_and_ground_state": ["The learned potential PET-MAD, first guess at the structure, which DFT may not use (64 atoms): 26 s on 4 vCPUs (Intel Xeon).", "r²SCAN+rVV10 single point, 2 runs (64 atoms, 16 k-points, spin-polarised): 23 to 24 s each on 16 vCPUs (AMD EPYC).", "r²SCAN+rVV10 relaxation, 3 runs (64 atoms): from 35 s (72 k-points, 2 steps) to 49 s (16 k-points, 11 steps) on 16 vCPUs (AMD EPYC), summing to 2.0 min.", "r²SCAN+rVV10 single point with band energies, 3 runs (64 atoms, 16 k-points): from 19 s (bands at 26 k-points) to 43 s (bands at 68 k-points) on 16 vCPUs (AMD EPYC), summing to 93 s.", "Together these used 71 vCPU-minutes."]}}